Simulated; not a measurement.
{"formula": "Mn3OF5", "space_group": "C2/m", "property": "relaxed structure and formation energy", "method": {"name": "r²SCAN+U (U = 1.7 eV on Mn)", "program": "dft", "known_error": "On oxides and halides with a U in our tests, it missed measured formation enthalpies by 0.03 eV per atom and volumes by 1% on average. Its competing phases and elements may have used any of our builds. Put on one zero, their energies agreed within 0.13 meV per atom in nine of ten, but about one magnetic run in fifty ended in another state."}, "notes": ["A learned potential took the relaxation's first steps, and DFT finished it. No distortion of lower symmetry was looked for, except any that an order of spins or orbitals brings, so the crystal may be unstable against one.", "The hull is built from a list of measured and predicted phases of these elements, in the same method. Most of those were relaxed by a learned potential and then loosely by DFT, which in a few left the potential's cell as it was.", "The energies of the metals with a U, and of O₂, F₂ and Cl₂, each have a shift that is fitted to measured formation enthalpies.", "In our tests on fluorides of Cr and Co, the method favoured the metal's higher valence by about 0.2 eV per metal atom, which bears on the energy above the hull.", "A label such as Mn1 counts that element's sites, in the structure's order.", "The formation energy is relative to Mn's fitted energy, O₂'s fitted energy and F₂'s fitted energy.", "In our tests on five chlorides and bromides, the gap in r²SCAN with a U was up to 1.5 eV too narrow. We have tested no fluoride, whose gap may be several eV too narrow.", "r²SCAN+U can choose the wrong magnetic order, or give one to a crystal that really has none."], "caution": "Some of these results are doubtful; see the notes after them.", "structure": {"cell": {"a": 9.346, "b": 6.917, "c": 7.208, "beta": 109.7}, "sites": [["Mn", "2a", 0, 0, 0], ["Mn", "2c", 0, 0, 0.5], ["Mn", "4i", 0.3097, 0, 0.355], ["Mn", "4i", 0.3374, 0, 0.8349], ["O", "4i", 0.077, 0, 0.2843], ["F", "4g", 0, 0.2957, 0], ["F", "4i", 0.2273, 0, 0.0379], ["F", "4i", 0.4593, 0, 0.647], ["F", "8j", 0.1721, 0.1916, 0.6463]], "relaxed_in": "r²SCAN+U (U = 1.7 eV on Mn)", "before_relaxation": {"source": "a calculated one from the Materials Project", "space_group": "C2/m", "cell": {"a": 9.472, "b": 7.029, "c": 7.354, "beta": 109.91}, "sites": [["Mn", "2a", 0, 0, 0], ["Mn", "2c", 0, 0, 0.5], ["Mn", "4i", 0.3121, 0, 0.3472], ["Mn", "4i", 0.337, 0, 0.8332], ["O", "4i", 0.0816, 0, 0.286], ["F", "4g", 0, 0.2975, 0], ["F", "4i", 0.2282, 0, 0.0364], ["F", "4i", 0.4538, 0, 0.6416], ["F", "8j", 0.1706, 0.1917, 0.6522]]}}, "values": {"formation_energy_eV_per_atom": -2.727, "energy_above_hull_meV_per_atom": 40, "band_gap_eV": 0.63, "gap_is_direct": false, "least_direct_gap_eV": 0.88, "density_g_per_cm3": 4.18, "volume_Å3_per_atom": 12.19, "magnetic_order": "ferrimagnetic", "kind_of_order_is_decided_in_this_method": true, "net_moment_μB_per_formula_unit": 4.0, "dimensions_of_bonding": 3, "is_polar": false, "nearest_neighbours_Å": {"Mn–O": 1.92, "Mn–F": 2.04}, "neighbours": {"Mn1 and Mn2": "2 O at 1.92 to 1.93 Å and 4 F at 2.05 to 2.08 Å [MnO₂F₄ octahedron, angles 79 to 101°]", "Mn3": "1 O at 2.06 Å and 5 F at 2.10 to 2.16 Å [MnOF₅ octahedron, angles 71 to 123°]", "Mn4": "6 F at 2.04 to 2.14 Å [MnF₆ octahedron, angles 77 to 100°]", "O": "3 Mn (1 at 1.92, 1 at 1.93 and 1 at 2.06 Å)", "F1, F2 and F3": "3 Mn at 2.04 to 2.16 Å", "F4": "3 Mn (1 at 2.08 and 2 at 2.14 Å)"}, "shortest_distances_of_other_pairs_Å": {"Mn–Mn": 3.15}, "lowest_mixture_of_other_formulas": [{"formula": "MnF2", "space_group": "P4_2/mnm", "share_of_atoms": 0.833, "formation_energy_eV_per_atom": -2.953, "structure_is_from": "the Materials Project"}, {"formula": "MnO2", "space_group": "P4_2/mnm", "share_of_atoms": 0.167, "formation_energy_eV_per_atom": -1.836, "structure_is_from": "the Materials Project"}], "energy_above_that_mixture_meV_per_atom": 40}, "notes_on_the_results": {"notes": ["Through their 2 O and 4 F, Mn1 and Mn2 each share edges with 2 Mn, and corners with 8 Mn (Mn–O/F–Mn 117 to 139°). Through its 1 O and 5 F, Mn3 shares edges with 2 Mn, and corners with 8 Mn (Mn–F/O–Mn 109 to 142°). Through its 6 F, Mn4 shares edges with 2 Mn, and corners with 8 Mn (Mn–F–Mn 109 to 142°).", "Another structure of this formula, one from the Materials Project in space group C2/m too but with its atoms arranged differently, lies 18 meV per atom below the crystal. That structure has a formation energy of −2.746 eV per atom and 12.5 Å³ per atom, and is listed with 18 atoms in its primitive cell. On its own mesh of k-points, that structure's gap is 1.2 eV in r²SCAN+U (a full calculation may find another magnetic order, and a gap that differs by about 1 eV).", "Occupations of the d shells' natural orbitals, out of 1 for each spin, with U = 1.7 eV on Mn: Mn1, majority 1.00, 0.99 × 3, 0.53 and minority 0.20, 0.10, 0.08, 0.06, 0.04; Mn2, majority 1.00, 0.99 × 2, 0.98, 0.54 and minority 0.19, 0.09, 0.08, 0.06, 0.03; Mn3, majority 1.00 × 2, 0.99 × 2, 0.95 and minority 0.08, 0.07, 0.03 × 2, 0.02; Mn4, majority 1.00 × 3, 0.99 × 2 and minority 0.08, 0.07, 0.03, 0.02 × 2.", "The electrons with a U may settle in several states, and this is the lowest that a search found in this cell.", "The band gap is indirect, from the zone-boundary point k = (0.5, 0.5, −0.5) to the zone-boundary point k = (1, 0, 0). Both edges of the gap belong to the majority spin. The least direct gap within one spin lies at a point near k = (0.95, 0, −0.27). Here k is in the reciprocal axes of the conventional cell."]}, "run_times": {"relaxation_and_ground_state": ["The learned potential PET-OMat, first guess at the structure, which DFT may not use (18 atoms): 8 s on 4 vCPUs (Intel Xeon).", "r²SCAN+U single point, 24 runs (18 atoms, spin-polarised): from 7 s (30 k-points, light settings) to 29 s (60 k-points, light settings) on 4 vCPUs (AMD EPYC), summing to 7.8 min.", "r²SCAN+U single point, 28 runs (spin-polarised): from 7 s (36 atoms, 30 k-points, light settings) to 38 s (18 atoms, 240 k-points) on 16 vCPUs, summing to 7.8 min.", "r²SCAN+U search for the lowest filling of the orbitals, 2 runs (18 atoms, 16 k-points, spin-polarised, light settings): 14 to 29 s each on 4 vCPUs (AMD EPYC).", "r²SCAN+U relaxation, 7 runs (spin-polarised): from 20 s (18 atoms, 84 k-points, 6 steps) to 1.8 min (36 atoms, 120 k-points, 6 steps) on 16 vCPUs, summing to 5.5 min.", "r²SCAN+U single point with band energies, 4 runs (18 atoms, 240 k-points, spin-polarised): from 14 s (bands at 15 k-points) to 31 s (bands at 173 k-points) on 16 vCPUs (AMD EPYC), summing to 93 s.", "Together these used 4.5 vCPU-hours."]}}